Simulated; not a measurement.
{"reaction": "[Fe(C₂H₃O₂)(H₂O)₅]²⁺ + e⁻ ⇌ [Fe(C₂H₃O₂)(H₂O)₅]⁺", "what": "Reduction of Fe(III) with 1 × acetate, at a net charge of +2, to Fe(II), with no proton", "ligand": {"name": "acetate", "as_a_neutral_molecule": "C₂H₄O₂", "SMILES_without_its_movable_protons,_and_with_its_donors_numbered": "[O-:1]C(C)=[O:2]"}, "about": "An equilibrium in water at 25 °C and infinite dilution, of the sort that decides what wet etches, cleans and polishes dissolve and keep in solution. A complex here has one central atom, and is given in its lowest form found, with whatever number of bound waters that has. Ions and ligands are crossed to fill series, so many of these species would really precipitate, polymerise or react further, or form too slowly to be seen, and none of that is considered.", "series": ["Reduction of M(III) with 1 × acetate, at a net charge of +2, to M(II), with no proton", "Reduction of Fe(III) with 1 × L, at a net charge of +2, to Fe(II), with no proton", "Reduction of Fe(III) with n × acetate, at a net charge of +3 − n, to Fe(II), with no proton", "Reduction of Fe(III) with 1 × acetate, at a net charge of q, to Fe(II), with no proton"], "method": {"solvent": "There are two models of the water, both inside a continuum. The fuller one gives each solute 12 explicit outer waters, beyond any that are bound to its centre. The other has no outer waters. The continuum has no hydrogen bonds, and hydrates small or highly charged ions too weakly, so without outer waters a reaction that neutralises charge is often too favourable by many powers of ten.", "structures": "The learned potential OrbMol-v2, with a cheap continuum and corrections from DFT, searched the number of bound waters, the donors, the protons' places, the shape and the conformation. The lowest forms were then relaxed in B3LYP-D4 by PySCF, in C-PCM water with SMD's radii, with def2-SVP on H to F, def2-TZVP on heavier atoms (less the main groups' f functions), and diffuse functions on N, chalcogens and halogens. They were ranked by their free energy in ωB97M-V, the main method, less 8 kJ/mol for each bound water, which is our estimate of its gain from outer waters. The lowest was given outer waters, as were any close second and any likely form with one or two more bound waters, which may last only among outer ones. The lowest of those was then taken, by that method and the potential's vibrations, or by DFT's own where those were in doubt. It's used in every method. The model with no outer waters uses the form from which that cluster was begun, which needn't be its own lowest. Except under its clusters, a species is described below as it is with no outer waters.", "outer_waters": "The learned potential searched about 250 arrangements of the outer waters on that form, and B3LYP-D4 relaxed the whole of the likeliest cluster in which the solute keeps its protons and ligands. Its vibrations are from one-sided differences of DFT's forces, less the potential's estimate of their anharmonic error. A solute X has the chemical potential of X(H₂O)₁₂, less that of (H₂O)₁₂ at a twelfth of the liquid's concentration. One minimum so stands for the liquid's many arrangements. Bound waters may come off as it relaxes, which leaves more than 12 outer ones, and those further ones are subtracted at water's own chemical potential. The solute's conformation isn't searched again among the waters, so it may keep an inner hydrogen bond that they would really open. A free ligand, or an ion with only water's ligands, usually has the mean of two or three independent searches. Any CCSD(T) value with outer waters is ωB97M-V's, plus what CCSD(T) changes in the reaction without them, in which each proton is for this counted as H₃O⁺ less H₂O. There is none if a species has another form among the waters.", "free_energies": "All methods share the terms for nuclear motion: a rigid rotor with B3LYP-D4's unscaled harmonic vibrations, from differences of its forces, with Grimme's free-rotor entropy for modes under about 100 cm⁻¹. Small imaginary wavenumbers, which waters' nearly free turns often give, count as real. The terms include the spin's multiplicity and the symmetry number, which for a complex and its clusters is that of its donors on the nearest ideal polyhedron, halved if it's chiral and its ligand isn't. A linear complex has the whole molecule's, if that is larger. Other forms, conformers and orbital degeneracy aren't counted. Solutes are at 1 mol/L, and water is the pure liquid.", "stand_ins": "So it searched again, with a closed-shell element standing in for the centre, for the forms of [Fe(C₂H₃O₂)(H₂O)₅]²⁺. DFT relaxed both results with the real element, and the second was taken if it was clearly lower or a new form.", "energies": "Final energies are single points by PySCF, in the def2-TZVPD basis with density fitting, in SMD's continuum of water at 25 °C, with SMD18's radii for Br and I and at least 2 Å for each metal. Elements past Kr have def2's scalar-relativistic core potentials, and there is no other relativity, no spin–orbit coupling and no counterpoise correction. The second continuum is C-PCM, with 1.2 times the van der Waals radii (1.32 Å for H, and at least 2.4 Å for metals) and no surface tensions. The values in a vacuum are on the same structures. There most ions with two or more negative charges don't bind their last electrons, which only the basis holds in. ωB97M-V was repeated in def2-QZVPPD, as a check of the basis. Psi4 repeated ωB97M-V as a second code, with PCMSolver's IEF-PCM on the same spheres, in the median of five tilings. It began from PySCF's orbitals in a small basis, and took from PySCF SMD's surface tensions and any core potentials' integrals. Open shells are unrestricted. Several fillings of the centre's open shell were tried where its levels lie close.", "water": "With outer waters, a water molecule's chemical potential is the step from (H₂O)₁₂ to (H₂O)₁₃, by the means of about 16 searches of each. Without them, it's that of one molecule in the continuum, at 55.34 mol/L.", "protons": "With outer waters, the proton's chemical potential is calculated, as the step from (H₂O)₁₂ to H⁺(H₂O)₁₂. Without them it isn't calculated: its hydration free energy is −1112.5 kJ/mol, which Tissandier and colleagues derived from measurements (as given by Kelly, Cramer and Truhlar, J. Phys. Chem. B 111, 408).", "electrons": "The electron is at the standard hydrogen electrode, with H₂ gas at 1 bar calculated in the same method.", "properties": "Charges, spins and Wiberg's bond orders are of ωB97M-V's orbitals in SMD, in intrinsic atomic orbitals that are built on the free atoms' Hartree–Fock orbitals. The frontier levels are that calculation's too, where the lowest empty one is often a diffuse state, and the dipole is about the centre of mass.", "tests": "Of 464 species that were searched again with twice the starts, 13 came out over 14 kJ/mol lower with outer waters, which is 2.5 powers of ten in a constant, and 13 as much higher. The largest fall was 25 kJ/mol. Of 925 searches of outer waters on ions that had several, 1 ended over 25 kJ/mol above their middle one, or the lower of two. Such a stray is left out, but wouldn't be noticed in a complex with a ligand, which nearly always has only one. In 189 reactions with no outer waters, ωB97M-V/def2-QZVPPD was 2.9 kJ/mol from the main method on average (4.2% of their free energies' mean size). In 189 reactions with no outer waters, ωB97M-V by Psi4 was 0.9 kJ/mol from the main method on average (1.3% of their free energies' mean size).", "runs": "The runs below include those on rival forms, whose warnings needn't apply to the forms that are used."}, "results": [{"model": "with 12 outer waters", "equation": "[Fe(C₂H₃O₂)(H₂O)₅]²⁺ + e⁻ ⇌ [Fe(C₂H₃O₂)(H₂O)₅]⁺", "known_error": "Against 76 potentials that were measured, or follow from measured constants, ωB97M-V's values with 12 outer waters were 0.20 V off on average (34% of their mean size), with a mean error of +0.12. The other methods' average misses were: PBE0-D3(BJ) 0.19, r²SCAN-D4 0.31, CCSD(T) 0.08 (on 12). Between like-charged cases that differ only in the ion or the ligand, the 104 changes were off by 35% of their measured mean size, and 96% of the 83 of 0.2 V or more had the right sign. Within one oxidation state, the 46 changes were off by 14% of their measured mean size, and 100% of the 35 of 0.2 V or more had the right sign. The check of ωB97M-V, whose marks were 0.3 V, 50% and 85%, was passed. For the 13 with this case's charges, the mean error was +0.08, with a standard deviation of 0.17. For the 5 with this ion, the mean error was +0.23, with a standard deviation of 0.18. Too few have this ligand to give an error for those.", "scatter": "Independent searches of one solute's outer waters scatter by about 6 kJ/mol, which here is a standard deviation of about 0.08 in the value.", "standard potential against the hydrogen electrode, in V": {"ωB97M-V": 1.01, "PBE0-D3(BJ)": 0.86, "r²SCAN-D4": 0.31}, "agreement": "The 3 methods agree in sign, and span 0.70, or 69% of ωB97M-V's value. They share the structures and the model of the water, whose errors aren't in that spread."}, {"model": "with no outer waters", "equation": "[Fe(C₂H₃O₂)(H₂O)₅]²⁺ + e⁻ ⇌ [Fe(C₂H₃O₂)(H₂O)₅]⁺", "known_error": "Against 76 potentials that were measured, or follow from measured constants, ωB97M-V's values with no outer waters were 0.47 V off on average (83% of their mean size), with a mean error of +0.43. The other methods' average misses were: PBE0-D3(BJ) 0.36, r²SCAN-D4 0.27, LC-ωPBE-D3(BJ) 0.44, CCSD(T) 0.29 (on 12). Between like-charged cases that differ only in the ion or the ligand, the 104 changes were off by 29% of their measured mean size, and 99% of the 83 of 0.2 V or more had the right sign. Within one oxidation state, the 46 changes were off by 18% of their measured mean size, and 100% of the 35 of 0.2 V or more had the right sign. The check of ωB97M-V, whose marks were 0.3 V, 50% and 85%, was missed. For the 13 with this case's charges, the mean error was +0.54, with a standard deviation of 0.17. For the 5 with this ion, the mean error was +0.36, with a standard deviation of 0.45. Too few have this ligand to give an error for those.", "standard potential against the hydrogen electrode, in V": {"ωB97M-V": 1.46, "PBE0-D3(BJ)": 1.14, "r²SCAN-D4": 0.62, "LC-ωPBE-D3(BJ)": 1.43}, "agreement": "The 4 methods agree in sign, and span 0.84, or 58% of ωB97M-V's value. They share the structures and the model of the water, whose errors aren't in that spread.", "in_another_continuum": {"ωB97M-V in C-PCM": 1.8}, "repeats": {"ωB97M-V": 1.46, "ωB97M-V/def2-QZVPPD": 1.391, "ωB97M-V by Psi4": 1.471}}], "free_energy's_parts_kJ_per_mol, with H₂ as the reductant": {"ωB97M-V energy in a vacuum": 429.1, "ωB97M-V SMD solvation": 569.5, "the protons' cited hydration": -1112.5, "B3LYP-D4 nuclear motion, with spin and symmetry": -26.9, "total with no outer waters": -140.9, "ωB97M-V change to the model with outer waters": 43.9, "total with 12 outer waters": -97.0}, "species": [{"species": "[Fe(C₂H₃O₂)(H₂O)₅]²⁺", "spin": "sextet", "spins_tried": ["sextet"], "ωB97M-V_⟨S²⟩": 8.755, "coordination_number": 6, "shape": "octahedral", "opposite_each_other": ["H₂O and H₂O", "H₂O and H₂O", "H₂O and carboxyl O of C₂H₃O₂"], "bonds_to_the_centre": [{"donor": "carboxyl O of C₂H₃O₂", "B3LYP-D4_lengths_Å": [1.904], "ωB97M-V_bond_orders": [0.47]}, {"donor": "H₂O", "B3LYP-D4_lengths_Å": [2.038, 2.058, 2.073, 2.086, 2.099], "ωB97M-V_bond_orders": [0.28, 0.23, 0.23, 0.23, 0.21]}], "ωB97M-V_charges_e": {"Fe": 1.97, "C₂H₃O₂": -0.58, "H₂O, on average": 0.12}, "ωB97M-V_spin_on_the_centre": 4.37, "most_positive_proton": {"on": "O", "ωB97M-V_charge_e": 0.455, "B3LYP-D4_bond_length_Å": 0.973}, "ωB97M-V_levels_eV": {"highest filled": -10.932, "lowest empty": -2.069}, "ωB97M-V_dipole_D": 16.63, "ωB97M-V_SMD_solvation_energy_kJ_per_mol": -954.7, "B3LYP-D4_zero_point_energy_kJ_per_mol": 456.9, "symmetry_number": 4, "searched": {"relaxations by the learned potential": 704, "constitutions ranked by DFT": 64, "forms that DFT began to relax": 18}, "other_forms": [{"form": "[Fe(C₂H₄O₂)(OH)(H₂O)₄]²⁺", "spin": "sextet", "shape": "octahedral", "donors": {"carboxyl O of C₂H₄O₂": 1, "H₂O": 4, "OH": 1}, "the_ligands'_movable_protons_are_on": {"carboxyl O": 1}, "free_energy_above_it_with_no_outer_waters_kJ_per_mol": {"ωB97M-V": 0.2, "PBE0-D3(BJ)": 1.0, "r²SCAN-D4": 1.2, "LC-ωPBE-D3(BJ)": -0.7}}, {"form": "[Fe(C₂H₃O₂)(H₂O)₄]²⁺", "spin": "sextet", "shape": "octahedral", "donors": {"carboxyl O of C₂H₃O₂": 2, "H₂O": 4}, "free_energy_above_it_with_no_outer_waters_kJ_per_mol": {"ωB97M-V": 9.3, "PBE0-D3(BJ)": 12.0, "r²SCAN-D4": 14.5, "LC-ωPBE-D3(BJ)": 6.8}}], "B3LYP-D4_harmonic_wavenumbers_cm⁻¹": "21i 38 55 76 82 90 107 118 122 148 153 159 167 176 189 203 226 286 300 332 342 364 374 403 424 432 447 458 546 599 617 640 641 649 657 666 910 976 1016 1045 1307 1376 1406 1418 1530 1561 1567 1575 1578 1635 2998 3047 3129 3174 3717 3717 3720 3727 3767 3794 3795 3797 3803", "B3LYP-D4_atoms_Å": "Fe 0.000 0.000 0.000; O -0.392 0.699 -1.727; C -1.445 0.748 -2.503; C -1.198 1.272 -3.886; O -2.565 0.389 -2.110; H -2.121 1.268 -4.478; H -0.799 2.297 -3.814; H -0.428 0.655 -4.374; O 0.110 -1.969 -0.680; O -1.999 -0.190 0.350; O 2.033 0.155 -0.278; O 0.038 1.855 0.926; O 0.376 -0.798 1.905; H -0.728 2.081 1.483; H 0.856 -2.505 -0.359; H 0.049 -0.292 2.669; H 2.383 0.067 -1.182; H -2.455 -0.057 -0.541; H 0.122 -1.725 2.058; H 0.833 2.080 1.441; H -0.691 -2.508 -0.552; H 2.625 -0.345 0.310; H -2.331 -1.008 0.759", "forms_compared_with_outer_waters": {"about": "Each is from its own search, and as DFT left it. Their free energies are by ωB97M-V and the learned potential's vibrations, and are unsure by about 10 kJ/mol. ", "forms": [{"form": "[Fe(C₂H₃O₂)(H₂O)₅]²⁺", "spin": "sextet", "shape": "octahedral", "donors": {"carboxyl O of C₂H₃O₂": 1, "H₂O": 5}, "free_energy_kJ_per_mol": 0}, {"form": "[Fe(C₂H₄O₂)(OH)(H₂O)₄]²⁺", "spin": "sextet", "shape": "octahedral", "donors": {"carboxyl O of C₂H₄O₂": 1, "H₂O": 4, "OH": 1}, "the_ligands'_movable_protons_are_on": {"carboxyl O": 1}, "free_energy_kJ_per_mol": 7}]}, "its_clusters_with_outer_waters": [{"hydrogen_bonds_given_to_the_outer_waters": 9, "hydrogen_bonds_taken_from_them": 3, "ωB97M-V_charge_on_them_e": 0.71, "B3LYP-D4_bonds_to_the_centre_Å": {"carboxyl O of C₂H₃O₂": [1.963], "H₂O": [2.018, 2.03, 2.058, 2.096, 2.105]}, "ωB97M-V_chemical_potential_less_that_with_no_outer_waters_kJ_per_mol": -53.0}], "the_first_cluster's_B3LYP-D4_atoms_Å": "Fe 0.000 0.000 0.000; O -0.477 0.622 -1.800; C -1.530 0.572 -2.551; C -1.407 1.251 -3.887; O -2.584 -0.001 -2.202; H -2.338 1.169 -4.460; H -1.151 2.311 -3.732; H -0.577 0.793 -4.448; O 0.254 -1.939 -0.778; O -1.966 -0.288 0.355; O 1.984 0.400 -0.375; O -0.122 1.817 0.896; O 0.464 -0.834 1.867; H -0.898 1.956 1.510; H 0.432 -2.618 -0.073; H -0.149 -0.569 2.612; H 2.366 -0.192 -1.079; H -2.455 -0.313 -0.508; H 0.501 -1.827 1.862; H 0.693 2.189 1.353; H -0.558 -2.268 -1.269; H 2.558 0.322 0.437; H -2.352 -0.931 1.023; O -2.013 -4.315 1.699; H -2.209 -4.930 2.421; H -2.418 -3.453 1.969; O 5.434 -0.977 2.760; H 5.499 -1.190 3.705; H 5.611 -1.818 2.309; O -2.181 2.106 2.578; H -2.265 2.960 3.029; H -3.062 1.930 2.144; O 3.089 0.219 2.034; H 3.910 -0.255 2.315; H 2.323 -0.328 2.294; O 2.062 2.739 2.069; H 1.898 3.075 2.963; H 2.557 1.894 2.191; O -1.293 -0.163 3.744; H -1.053 -0.097 4.680; H -1.636 0.726 3.469; O -4.521 1.557 1.361; H -4.302 1.352 0.439; H -4.893 0.720 1.721; O -2.914 -1.809 2.266; H -2.416 -1.333 2.971; H -3.858 -1.552 2.380; O -1.914 -2.770 -2.058; H -2.475 -3.284 -1.456; H -2.371 -1.911 -2.162; O 0.506 -3.464 1.403; H 1.192 -4.102 1.649; H -0.379 -3.894 1.564; O -5.496 -0.846 2.423; H -6.159 -1.296 1.875; H -5.903 -0.776 3.302; O 2.544 -1.384 -2.287; H 3.284 -1.996 -2.152; H 1.760 -1.840 -1.912"}, {"species": "[Fe(C₂H₃O₂)(H₂O)₅]⁺", "spin": "quintet", "spins_tried": ["quintet"], "ωB97M-V_⟨S²⟩": 6.006, "coordination_number": 6, "shape": "octahedral", "opposite_each_other": ["H₂O and H₂O", "H₂O and H₂O", "H₂O and carboxyl O of C₂H₃O₂"], "bonds_to_the_centre": [{"donor": "carboxyl O of C₂H₃O₂", "B3LYP-D4_lengths_Å": [2.043], "ωB97M-V_bond_orders": [0.24]}, {"donor": "H₂O", "B3LYP-D4_lengths_Å": [2.178, 2.178, 2.18, 2.181, 2.193], "ωB97M-V_bond_orders": [0.15, 0.15, 0.15, 0.15, 0.15]}], "ωB97M-V_charges_e": {"Fe": 1.43, "C₂H₃O₂": -0.74, "H₂O, on average": 0.06}, "ωB97M-V_spin_on_the_centre": 3.79, "most_positive_proton": {"on": "O", "ωB97M-V_charge_e": 0.433, "B3LYP-D4_bond_length_Å": 0.971}, "ωB97M-V_levels_eV": {"highest filled": -8.648, "lowest empty": 0.435}, "ωB97M-V_dipole_D": 16.2, "ωB97M-V_SMD_solvation_energy_kJ_per_mol": -385.2, "B3LYP-D4_zero_point_energy_kJ_per_mol": 450.4, "symmetry_number": 4, "searched": {"relaxations by the learned potential": 528, "constitutions ranked by DFT": 47, "forms that DFT began to relax": 10}, "other_forms": [{"form": "[Fe(C₂H₃O₂)(H₂O)₄]⁺", "spin": "quintet", "shape": "octahedral", "donors": {"carboxyl O of C₂H₃O₂": 2, "H₂O": 4}, "free_energy_above_it_with_no_outer_waters_kJ_per_mol": {"ωB97M-V": -1.4, "PBE0-D3(BJ)": 0.8, "r²SCAN-D4": 2.2, "LC-ωPBE-D3(BJ)": -4.0}}], "B3LYP-D4_harmonic_wavenumbers_cm⁻¹": "67i 32 44 62 70 77 92 97 100 117 121 133 136 151 160 164 198 233 242 282 290 300 307 328 330 347 388 436 485 506 514 515 528 572 620 658 912 993 1024 1047 1341 1405 1426 1440 1558 1574 1575 1576 1582 1605 3044 3063 3124 3162 3750 3756 3756 3758 3800 3825 3831 3833 3834", "B3LYP-D4_atoms_Å": "Fe 0.000 0.000 0.000; O 1.958 -0.388 -0.432; C 3.042 0.109 0.038; C 4.332 -0.477 -0.490; O 3.072 1.033 0.888; H 5.208 -0.011 -0.024; H 4.343 -1.562 -0.305; H 4.373 -0.333 -1.582; O -0.270 1.217 -1.788; O -2.093 0.414 0.451; O -0.619 -1.741 -1.153; O 0.565 1.739 1.210; O 0.014 -1.204 1.814; H -0.949 0.944 -2.427; H -0.400 2.171 -1.664; H -2.448 1.218 0.038; H -2.308 0.493 1.395; H -1.318 -1.603 -1.812; H -0.889 -2.529 -0.654; H 0.399 2.590 0.775; H 1.561 1.609 1.183; H -0.599 -1.954 1.874; H -0.071 -0.731 2.657", "forms_compared_with_outer_waters": {"about": "Each is from its own search, and as DFT left it. Their free energies are by ωB97M-V and the learned potential's vibrations, and are unsure by about 10 kJ/mol. ", "forms": [{"form": "[Fe(C₂H₃O₂)(H₂O)₅]⁺", "spin": "quintet", "shape": "octahedral", "donors": {"carboxyl O of C₂H₃O₂": 1, "H₂O": 5}, "free_energy_kJ_per_mol": 0}, {"form": "[Fe(C₂H₃O₂)(H₂O)₄]⁺", "spin": "quintet", "shape": "octahedral", "donors": {"carboxyl O of C₂H₃O₂": 2, "H₂O": 4}, "free_energy_kJ_per_mol": 3}]}, "its_clusters_with_outer_waters": [{"hydrogen_bonds_given_to_the_outer_waters": 9, "hydrogen_bonds_taken_from_them": 5, "ωB97M-V_charge_on_them_e": 0.31, "B3LYP-D4_bonds_to_the_centre_Å": {"carboxyl O of C₂H₃O₂": [2.082], "H₂O": [2.157, 2.166, 2.19, 2.215, 2.239]}, "ωB97M-V_chemical_potential_less_that_with_no_outer_waters_kJ_per_mol": -16.1}], "the_first_cluster's_B3LYP-D4_atoms_Å": "Fe 0.000 0.000 0.000; O 2.063 -0.247 -0.129; C 3.067 0.455 0.243; C 4.430 -0.052 -0.161; O 2.958 1.521 0.901; H 5.230 0.593 0.223; H 4.566 -1.079 0.212; H 4.484 -0.095 -1.260; O -0.005 0.846 -2.047; O -2.088 0.541 -0.024; O -0.502 -1.943 -0.875; O 0.358 1.906 1.119; O -0.150 -1.026 1.901; H -0.350 0.146 -2.662; H -0.654 1.588 -2.087; H -2.203 1.382 -0.519; H -2.551 0.658 0.842; H -0.852 -1.866 -1.792; H -1.148 -2.428 -0.313; H 0.141 2.745 0.650; H 1.357 1.875 1.143; H -0.796 -1.768 1.841; H -0.434 -0.440 2.634; O 2.154 -2.595 -1.546; H 1.206 -2.707 -1.326; H 2.343 -1.745 -1.086; O -0.812 -1.279 -3.484; H 0.038 -1.586 -3.885; H -1.492 -1.266 -4.197; O 2.644 3.677 -1.016; H 2.871 3.085 -0.272; H 2.588 3.058 -1.785; O 1.744 -1.977 -4.183; H 1.898 -2.776 -4.709; H 1.979 -2.230 -3.253; O 0.084 4.222 -0.356; H 0.020 5.085 0.080; H 1.033 4.122 -0.649; O -4.252 -1.801 2.029; H -4.923 -1.720 1.334; H -3.954 -0.878 2.206; O 2.397 1.769 -2.981; H 1.523 1.409 -2.692; H 2.254 2.089 -3.883; O -1.958 -2.967 1.201; H -2.844 -2.607 1.473; H -1.935 -3.887 1.501; O -1.846 2.805 -1.607; H -2.390 3.284 -2.249; H -1.226 3.463 -1.207; O -0.826 1.175 3.433; H -0.350 1.620 2.686; H -0.490 1.559 4.256; O -2.729 -1.223 -5.468; H -3.490 -1.795 -5.282; H -3.113 -0.339 -5.582; O -3.285 0.754 2.416; H -3.898 1.489 2.566; H -2.469 0.962 2.938"}], "run_times": ["a search by a learned potential (OrbMol-v2, with a cheap continuum), with single points by B3LYP-D4 in C-PCM water in PySCF, 3 runs (3 to 26 atoms): 18 to 527 s each on 8 vCPUs (AMD EPYC).", "relaxation of the likeliest forms by B3LYP-D4 in C-PCM water, in PySCF, 2 runs (26 atoms): 262 to 978 s each on 16 vCPUs (AMD EPYC).", "a search by a learned potential (OrbMol-v2, with a cheap continuum), with single points and forces by B3LYP-D4 in C-PCM water in PySCF, 4 runs (26 atoms): 690 to 1,158 s each on 8 vCPUs (AMD EPYC).", "a search by a learned potential (OrbMol-v2, with a cheap continuum and a closed-shell stand-in for the centre), with single points and forces by B3LYP-D4 in C-PCM water in PySCF (23 atoms): 731 s on 8 vCPUs (AMD EPYC).", "relaxation of the likeliest forms by B3LYP-D4 in C-PCM water, in PySCF, 2 runs (23 atoms): 1,650 to 2,582 s each on 8 vCPUs (AMD EPYC, Intel Xeon).", "relaxation of the likeliest forms by B3LYP-D4 in C-PCM water, in PySCF (3 atoms): 17 s on 4 vCPUs (AMD EPYC).", "vibrations by B3LYP-D4 in C-PCM water, in PySCF, 2 runs (2 to 3 atoms): 5 to 7 s each on 4 vCPUs (AMD EPYC).", "def2-TZVPD single points in PySCF, in four functionals in SMD water, and in ωB97M-V also in C-PCM and a vacuum, 12 runs (2 to 26 atoms): 5 to 1,875 s each on 4 vCPUs (AMD EPYC).", "vibrations by B3LYP-D4 in C-PCM water, in PySCF, 5 runs (20 to 23 atoms): 437 to 948 s each on 16 vCPUs (AMD EPYC, Intel Xeon).", "a search of outer waters by a learned potential (OrbMol-v2, with a cheap continuum), 4 runs (56 to 59 atoms): 774 to 1,194 s each on 32 vCPUs (AMD EPYC, Intel Xeon).", "relaxation with outer waters by B3LYP-D4 in C-PCM water, in PySCF, 3 runs (59 atoms): 1,084 to 1,517 s each on 32 vCPUs (AMD EPYC).", "def2-TZVPD single points in PySCF, in three functionals in SMD water, 4 runs (56 to 59 atoms): 1,121 to 2,416 s each on 32 vCPUs (AMD EPYC, Intel Xeon).", "vibrations with outer waters by B3LYP-D4 in C-PCM water, in PySCF, 8 runs (59 atoms): 1,870 to 2,398 s each on 32 vCPUs (AMD EPYC, Intel Xeon).", "relaxation with outer waters by B3LYP-D4 in C-PCM water, in PySCF (56 atoms): 1,875 s on 16 vCPUs (AMD EPYC).", "relaxation by B3LYP-D4 in C-PCM water, in PySCF (2 atoms): 17 s on 4 vCPUs (AMD EPYC).", "ωB97M-V/def2-QZVPPD single point in SMD water, in PySCF, 2 runs (23 atoms): 242 to 247 s each on 16 vCPUs (AMD EPYC).", "ωB97M-V/def2-QZVPPD single point in SMD water, in PySCF, 2 runs (2 to 3 atoms): 5 to 8 s each on 4 vCPUs (AMD EPYC)."]}